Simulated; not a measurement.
{"formula": "Sc2AgAu", "space_group": "P4/mmm", "property": "Mössbauer parameters", "of": {"nucleus": "197Au"}, "method": {"name": "r²SCAN", "program": "dft", "known_error": "Those of linear gold(I) were 11 to 38% too small, and those of square-planar gold(III) up to 1.9 mm/s off, most of all where the measured one is near zero."}, "notes": ["Spin–orbit coupling is left out, which can move the gradients at and beside Au. In our tests it moved some heavy elements' by next to nothing, and Bi's in Bi₂Se₃ by over half.", "The line was fitted to shifts from −1.47 to +2.45 mm/s, so one outside that range may be further off."], "values": {"sites": {"Au": {"isomer_shift_mm_per_s": null, "quadrupole_splitting_mm_per_s": 0.7, "Vzz_1e21_V_per_m2": 6.56, "asymmetry": 0, "Vzz_axis": "along c"}}}, "structure": {"cell": {"a": 4.793, "c": 3.408}, "sites": [["Sc", "2e", 0, 0.5, 0.5], ["Ag", "1a", 0, 0, 0], ["Au", "1c", 0.5, 0.5, 0]], "relaxed_in": "r²SCAN", "starting_structure": "a calculated one from the Open Quantum Materials Database"}, "ground_state": {"method": "r²SCAN", "program": "dft", "energy_above_hull_meV_per_atom": 18, "magnetic_order": "none"}, "notes_on_the_results": {"notes": ["The parameters are for atoms at rest. Velocities are for the γ ray of 77.3 keV. The splitting has the sign of eQVzz, for the ground level's tabulated quadrupole moment Q of +547 mb (Stone, IAEA, INDC(NDS)-0833, 2021).", "At Au the isomer shift comes out as +5.75 mm/s.", "By Löwdin's projections in the DFT code, Au's d orbitals hold 9.59 electrons, and dxy + dx²−y² − (dxz + dyz)/2 − dz² is −0.01, with z along the axis of Vzz. These counts move charge from anions to cations, so they compare only between sites with like neighbours, and to about 0.03 electron. A positive imbalance makes Vzz more positive, but uneven p orbitals, which aren't counted, often outweigh it.", "The isomer shift is against a source in Pt, from the density at the nucleus by a straight line that is fitted to the measured shifts of 12 sites. It misses those by nearly a fifth of their range, so the shift isn't given as a value."]}, "run_times": {"this_property": ["r²SCAN single point with electric field gradients (4 atoms, 12,716 k-points): 2.4 min on 4 vCPUs (Intel Xeon).", "r²SCAN single point with electric field gradients on a coarser k-mesh as a check (4 atoms, 4,896 k-points): 18 s on 4 vCPUs (AMD EPYC).", "r²SCAN single point (4 atoms, 2,548 k-points): 15 s on 4 vCPUs (AMD EPYC).", "Together these used 12 vCPU-minutes."]}}